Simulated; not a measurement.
{"formula": "Y2O2S", "space_group": "P-3m1", "property": "point defect", "of": {"defect": "N on O's site"}, "method": {"name": "r²SCAN supercell at one k-point, searched from several starting structures in PBEsol, relaxed in VASP, given its energies by single points in our DFT code, corrected for its size, and set against HSE06's band edges", "program": "VASP 6.6.1 for the supercells' structures, with our DFT code for their energies, our DFT code for the band edges and the permittivity, and pydefect 0.10.1 for the correction", "known_error": "Twenty-four acceptors' levels were 0.26 eV from measured ones on average, and mostly too deep; formation energies were 0.5 eV off for Schottky and Frenkel pairs, nearly all in halides, and a like calculation of neutral oxygen vacancies was 0.8 eV off. All those tests but the oxygen vacancies' had VASP's energies for the supercells, and not our DFT code's. The cells weren't relaxed again in our DFT code, which would usually change the energies only slightly. A capture's relaxation and emission peak are more sensitive to that."}, "notes": ["Charges from +3 to −1 were calculated, in a supercell of 60 atoms whose images lie 10.1 Å apart. There, at one mean-value k-point, away from Γ, VASP relaxed 17 defect structures with PBEsol, and then, with r²SCAN, the best at each charge that the defect held. A relaxation stops, often at its first step in the second functional, once it is predicted to gain under 4 meV more in the first or 8 meV in the second, and that gain is counted. One that runs out of steps may have up to 50 meV left. The size correction (after Kumagai and Oba) uses a static permittivity of 13.1 to 13.6 by axis.", "The remaining notes are on the crystal's structure and ground state.", "The gap in r²SCAN is typically 20 to 30% too narrow, by our tests."], "caution": "Some of these results are doubtful; see the notes after them.", "structure": {"cell": {"a": 3.792, "c": 6.6}, "sites": [["Y", "2d", "1/3", "2/3", 0.2831], ["O", "2d", "1/3", "2/3", 0.6292], ["S", "1a", 0, 0, 0]], "relaxed_in": "r²SCAN", "starting_structure": "a calculated one from the Materials Project"}, "values": {"host_band_gap_eV": 4.14, "stable_charges": null, "transition_levels": [{"charges": "+2/0", "above_valence_band_eV": null, "below_conduction_band_eV": null}, {"charges": "0/-1", "above_valence_band_eV": null, "below_conduction_band_eV": null}], "formation_energy_with_fermi_level_at_valence_band_top_eV": {"+3": null, "+2": null, "+1": null, "0": 1.76, "-1": 2.9}, "formation_energy_with_fermi_level_in_mid_gap_eV": 0.83, "growth_for_these_energies": {"favours_the_defect": "most", "chemical_potentials_from_elements_at_0_K_eV": {"N": -1.03, "O": -4.81}, "in_equilibrium_with": ["N₂ gas at 1000 K and 1 bar", "solid YN from the Materials Project", "solid Y₄N₂S₃ from the Materials Project"]}, "unpaired_electrons": {"+2": null, "0": 1, "-1": 0}, "capture_of_a_carrier": {"charge_before": 0, "captures": "electron", "zero_phonon_line_eV": 3.0, "relaxation_energy_eV": null, "mean_phonon_energy_meV": null, "huang_rhys_factor": null, "classical_barrier_to_nonradiative_capture_eV": null, "emission_peak_if_radiative_eV": null, "emission_width_at_300_K_eV": null}}, "ground_state": {"method": "r²SCAN", "program": "our DFT code", "energy_above_hull_meV_per_atom": 0, "magnetic_order": "none"}, "notes_on_the_results": {"notes": ["Aligned by the mean electrostatic potential, HSE06's valence-band top lies 0.45 eV below r²SCAN's, and its conduction-band bottom 0.27 eV above r²SCAN's, whose gap is 3.42 eV with the supercell's settings. Unless it is said below, a deep level stays put while those edges move, so its depth changes by that edge's shift.", "The formation energies and levels are from single points in our DFT code with r²SCAN, at the same k-point, on the structures that VASP relaxed: the perfect cell's and the defect's at charges of +3, +2, +1, 0 and −1. The elements' energies are our DFT code's too, as the chemical potentials are. The structures, the spins, the orbitals that decide which states count and the relaxation that follows a capture are VASP's. So are r²SCAN's own gap and band edges above.", "A charge between +2 and 0 may be stable too.", "At a charge of −1, it has 4 Y at 2.22 Å, where O had 4 Y at 2.27 Å. At a charge of 0, with one unpaired electron and 64% of the atoms' spin on one N, it has 4 Y at 2.31 to 2.38 Å and 3 O at 2.81 Å, where O had 4 Y at 2.27 Å and 3 O at 2.78 Å. At a charge of +2, with one unpaired electron and 64% of the atoms' spin on one N, it has 1 S at 1.69 Å and 2 Y at 2.26 Å, where O had 4 Y at 2.27 Å (of which 2 Y are now 3.07 to 3.45 Å away), and lies 1.2 Å off the site.", "At a charge of +1 it or the atoms near it can rearrange, but the best such structure that was found didn't come out stable: it has 1 S at 1.82 Å and 2 Y at 2.26 Å, where O had 4 Y at 2.27 Å (of which 2 Y are now 2.59 to 2.88 Å away), and lies 0.7 Å off the site, and one S atom has moved 0.8 Å towards the defect's site.", "At a charge of 0 the defect can capture an electron from the conduction-band bottom, which frees 3.00 eV. The energy that the atoms then give to phonons is too sensitive to the small forces that were left on the initial structure, so it isn't given, and nor is what follows from it. Any error in HSE06's gap passes into these energies.", "N₂ and O₂ are taken as no richer than at 1000 K and 1 bar, and all else is at 0 K. With the Fermi level less than 1.24 eV below the conduction-band bottom its energy is below zero, so it would form until it had pushed the Fermi level back.", "Only the nearest neighbours are listed, so longer bonds may be left out. HSE06 often makes so wide a gap too narrow, by a few tenths of an eV or, in the widest, by over 2 eV, so levels may lie further from one edge or both than is given, and one just inside the true gap may be missed. The edges' error also passes into the formation energies of charged states, and of those with a shallow or localised carrier.", "With two or more holes, this defect may have a lower structure than the search found, since the atoms around it can then bond or move in more ways than were tried. So the values that this is likeliest to change aren't given, and the others are for the structures that were found."]}, "run_times": {"this_property": ["Our DFT code, r²SCAN single point, 7 runs: from 5 s (5 atoms, 144 k-points) to 58 s (60 atoms, 1 k-point, spin-polarised) on 4 vCPUs (Intel Xeon), summing to 3.9 min.", "Our DFT code, HSE06 single point with band energies (5 atoms, 75 k-points, bands at 3 k-points): 10 s on 16 vCPUs (AMD EPYC).", "Our DFT code, r²SCAN single point with band energies (5 atoms, 288 k-points, bands at 4 k-points): 6 s on 4 vCPUs (AMD EPYC).", "Our DFT code, r²SCAN DFPT Γ-point phonons, permittivity and Born charges with their ground state (5 atoms, 144 k-points, further k-points of its own for the field's response): 19 s on 4 vCPUs (AMD EPYC).", "pydefect, finite-size charge corrections, 20 runs: 2 to 3 s each on 4 vCPUs, summing to 42 s.", "Its runs, timed or not, include those on the perfect crystal, and any on an element, but not those behind its hull of competing phases."]}}